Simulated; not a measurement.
{"formula": "RbCuAsCl6", "space_group": "C2", "property": "orbital make-up of the electronic states", "method": {"name": "r²SCAN+U+rVV10 (U = 3 eV on Cu), with Löwdin's projections of the states", "program": "our DFT code", "known_error": "In our tests on eleven compounds of Cr to Ni, VASP's U, which acts on other orbitals than our DFT code's, gave the d states 1 to 9 points more of the valence edge, in one made the lowest empty state another band's, and moved the d states' centre up by up to 0.4 eV and the anion's p down by up to 0.6 in the five where those were compared, while another choice of orbitals often changes a share by 10 to 60% of itself."}, "notes": ["Our DFT code projects the states on free atoms' orbitals, made orthogonal by Löwdin's method, and our own script averages over energy, so counts and shares are approximate.", "A shell's centre is the mean energy of the middle 80% of its filled states, over all its element's atoms, and its marks are the means around their 10% and 90% points. Its count includes its share of the bonds, so a formally empty shell has one too.", "Energies are from the valence-band top, and states are counted down to −12 eV, or −17 for Rb 4p, As 4s, As 4p and Cl 3p. A shell may have gaps between its marks, so its centre is a mean and needn't be a level. Weight in a distant band can pull a mark far out, and the centre too.", "The U lowers the filled states of the shell that it acts on and raises the empty ones, so these figures depend on its size.", "The shares of the highest filled and the lowest empty state are means over any states that are degenerate with them. Those within 0.3 eV can differ, since a flatter band nearby can outweigh that state.", "The rest of the states lies in shells that aren't named, such as most elements' outer s, or in no orbital, as between the atoms. Most metals' empty p shells aren't projected on, so their neighbours' counts and shares take in part of that weight.", "These states are calculated without spin–orbit coupling, which would split Rb 4p.", "The remaining notes are on the crystal's structure and ground state.", "In our tests on five chlorides and bromides, the gap in r²SCAN with a U was up to 1.5 eV too narrow.", "r²SCAN+U+rVV10 can choose the wrong magnetic order, or give one to a crystal that really has none."], "caution": "The crystal's structure or ground state is in some doubt; see the notes after the results.", "structure": {"cell": {"a": 6.522, "b": 11.162, "c": 7.022, "beta": 90.52}, "sites": [["Rb", "2a", 0, 0, 0], ["Cu", "2b", 0, 0.3221, 0.5], ["As", "2b", 0, 0.6701, 0.5], ["Cl", "4c", 0.1431, 0.5202, 0.3143], ["Cl", "4c", 0.199, 0.2022, 0.2785], ["Cl", "4c", 0.2324, 0.8275, 0.2974]], "relaxed_in": "r²SCAN+U+rVV10 (U = 3 eV on Cu)", "starting_structure": "a calculated one from the Alexandria database"}, "values": {"filled_shells": {"Rb 4p": {"electrons_per_atom": 6.0, "centre_eV": -9.13, "lower_mark_eV": -9.2, "upper_mark_eV": -9.1}, "Cu 3d": {"electrons_per_atom": 9.3, "centre_eV": -3.73, "lower_mark_eV": -5.1, "upper_mark_eV": -1.8}, "As 4s": {"electrons_per_atom": 1.9, "centre_eV": -8.95, "lower_mark_eV": -15.5, "upper_mark_eV": -0.1}, "As 4p": {"electrons_per_atom": 2.2, "centre_eV": null, "lower_mark_eV": null, "upper_mark_eV": -2.9}, "Cl 3p": {"electrons_per_atom": 5.5, "centre_eV": -2.1, "lower_mark_eV": -4.3, "upper_mark_eV": -0.7}}, "shares_within_0.3_eV_of_the_valence_band_top_percent": {"Cl 3p": 79, "As 4s": 18, "As 4p": 1, "Cu 3d": 1, "the rest": 1}, "shares_within_0.3_eV_of_the_conduction_band_bottom_percent": {"Cu 3d": 57, "Cl 3p": 39, "the rest": 4}, "shares_of_the_highest_filled_state_percent": {"Cl 3p": 80, "As 4s": 17, "As 4p": 1, "Cu 3d": 1, "the rest": 1}, "shares_of_the_lowest_empty_state_percent": {"Cu 3d": 58, "Cl 3p": 36, "As 4p": 1, "the rest": 5}, "other_spins_edge_below_the_valence_band_top_eV": 0.05, "other_spins_edge_above_the_conduction_band_bottom_eV": 2.72, "top_and_bottom_have_opposite_spins": false}, "ground_state": {"method": "r²SCAN+U+rVV10", "program": "our DFT code", "energy_above_hull_meV_per_atom": 84, "magnetic_order": "ferromagnetic", "kind_of_order_is_decided_in_this_method": false}, "notes_on_the_results": {"notes": ["Part of As 4p lies far down, among the s bands, which pull its lower mark down to −14.6 eV, and can pull its centre too, which comes out at −5.28 eV, so neither is given as a value.", "The highest energy at which Rb 4p holds most of the states is −9.00 eV, and the next band begins 3.25 eV above that.", "The remaining notes are on the crystal's structure and ground state.", "The crystal's relaxation moved far from the starting structure.", "The magnetic order is undecided, since the lowest states are too close to rank with confidence.", "The electrons with a U may settle in several states, and this is the lowest that a search found in this cell."]}, "run_times": {"this_property": ["Our DFT code, r²SCAN+U+rVV10 single point with density of states (9 atoms, 100 k-points, 800-point k-mesh for the density of states, spin-polarised): 94 s on 16 vCPUs (Intel Xeon)."]}}